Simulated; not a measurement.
{"formula": "Ti5Fe4Ag", "space_group": "P4/mmm", "property": "electric field gradients and quadrupole couplings", "method": {"name": "r²SCAN", "program": "dft", "known_error": "In our tests on 74 crystals, none a known magnet or with a U, 83 quadrupole couplings lay typically 10% from the measured ones, but small ones can be far off, and in four salts with nearly degenerate d orbitals Fe's Mössbauer splittings were mostly 1.6 to 3 times too large."}, "notes": ["The gradients are for atoms at rest. Vzz is the tensor's principal value of largest size. A coupling is the size of eQVzz/h, for the isotope's tabulated quadrupole moment Q (Stone, IAEA, INDC(NDS)-0833, 2021). A site's number counts its element's sites in the structure's order.", "The gradients are those of the magnetic state, whose order, uneven filling of the orbitals or slight distortion can give a site a gradient or an asymmetry that the structure's symmetry forbids. Where it makes a site's atoms differ, the largest is given. An NQR line leaves out the hyperfine field of that order, which would split it.", "The remaining notes are on the crystal's structure and ground state.", "r²SCAN puts the magnetic metals Cr, Fe and Co too low in energy beside many of their compounds, so one that has been made can seem unstable, most of all where that element is among its competing phases.", "r²SCAN can give a metal moments that are too large, or that the real one lacks, and can choose the wrong order."], "caution": "Some of these results are doubtful; see the notes after them.", "values": {"sites": {"Ti1": {"Vzz_1e21_V_per_m2": -0.11, "asymmetry": 0.0, "Vzz_axis": "along c", "isotope": "49Ti", "quadrupole_coupling_size_MHz": 0.666, "highest_NQR_line_MHz": 0.143}, "Ti2": {"Vzz_1e21_V_per_m2": -0.13, "asymmetry": 0.0, "Vzz_axis": "along c", "isotope": "49Ti", "quadrupole_coupling_size_MHz": 0.776, "highest_NQR_line_MHz": 0.166}, "Ti3": {"Vzz_1e21_V_per_m2": 1.18, "asymmetry": 0.0, "Vzz_axis": "along c", "isotope": "49Ti", "quadrupole_coupling_size_MHz": 7.07, "highest_NQR_line_MHz": 1.52}, "Fe1": {"Vzz_1e21_V_per_m2": -0.31, "asymmetry": 0.0}, "Fe2": {"Vzz_1e21_V_per_m2": 0.49, "asymmetry": 0.0}, "Ag": {"Vzz_1e21_V_per_m2": -3.04, "asymmetry": 0.0}}}, "structure": {"cell": {"a": 2.975, "c": 15.791}, "sites": [["Ti", "1a", 0, 0, 0], ["Ti", "2g", 0, 0, 0.1865], ["Ti", "2g", 0, 0, 0.3733], ["Fe", "2h", 0.5, 0.5, 0.094], ["Fe", "2h", 0.5, 0.5, 0.2845], ["Ag", "1d", 0.5, 0.5, 0.5]], "relaxed_in": "r²SCAN", "starting_structure": "a calculated one from the Alexandria database"}, "ground_state": {"method": "r²SCAN", "program": "dft", "energy_above_hull_meV_per_atom": 36, "magnetic_order": "antiferromagnetic"}, "notes_on_the_results": {"notes": ["At Ti2, a coarser mesh of k-points changes the gradient by 7%.", "At Fe1, Fe2 and Ag, a coarser mesh of k-points may change the gradient by up to a quarter, or by 0.04 × 10²¹ V/m² where it is small."]}, "run_times": {"this_property": ["r²SCAN single point with electric field gradients, 2 runs (20 atoms, spin-polarised): 85 s (324 k-points) and 1.7 min (648 k-points) on 16 vCPUs (AMD EPYC)."]}}